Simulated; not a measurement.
{"formula": "SrCu2SiS4", "space_group": "I-42m", "property": "phonon spectrum", "method": {"name": "harmonic phonons by finite displacements in r²SCAN", "program": "The DFT code for the forces and phonopy 4.13 for the dynamical matrices, with our own scripts for the force constants, their interpolation and the sums", "known_error": "In our tests of r²SCAN on insulators without moments, the highest optical frequency at Γ, without any longitudinal shift, was typically 1.3% from the measured one (91 crystals) and the entropy at 298 K 1.2% (62), with nine in ten within about 6 and 4%, but one soft polar mode was 30% too low. Those tests had phonopy's usual interpolation, and not this one, which hasn't been tested against measurement. It's least sure for the softest sound waves, which it can make too stiff or too soft, and so for the displacements, above all in layers, chains or molecules."}, "notes": ["The force constants are from frozen waves at 4 distinct wavevectors, on a superlattice that is at least 12 Å across.", "The LO–TO splitting is from Born charges and ε∞ found by perturbation theory with r²SCAN.", "The optical frequencies at Γ are without the shift of the longitudinal modes.", "The sums over the modes are given whether or not the crystal survives to each temperature, and leave out anharmonicity and thermal expansion.", "An instability between the calculated wavevectors could be missed, as could a weak one to a uniform strain.", "The Debye temperature is that of a Debye spectrum with the same mean frequency, and can lie far from the usual one, which rests on the sound waves.", "Wavevectors q are in the reciprocal axes of the conventional cell.", "The remaining notes are on the crystal's structure and ground state.", "r²SCAN puts Cu's and Ag's filled d levels too high, so such a compound's gap is typically 0.6 to 1.1 eV too narrow, and can close."], "values": {"has_imaginary_modes": false, "highest_frequency_cm-1": 552, "optical_frequencies_at_gamma_cm-1": [57, 69, 69, 87, 99, 99, 134, 162, 162, 196, 196, 216, 233, 245, 275, 275, 289, 406, 518, 521, 521], "highest_longitudinal_frequency_at_gamma_cm-1": 552, "frequencies_at_zone_boundary_cm-1": {"q = (1/2, 1/2, 0)": [57, 60, 67, 69, 74, 79, 84, 86, 114, 119, 154, 188, 195, 205, 217, 224, 252, 252, 282, 286, 409, 524, 528, 536], "q = (1/2, 0, 1/2)": [57, 60, 70, 73, 76, 85, 88, 98, 116, 116, 164, 178, 187, 188, 223, 224, 253, 266, 268, 293, 411, 523, 527, 542], "q = (0, 0, 1)": [58, 58, 61, 77, 77, 83, 85, 100, 100, 158, 159, 176, 176, 217, 217, 228, 259, 259, 275, 279, 410, 529, 529, 551]}, "dispersion_cm-1": {"(ζ, 0, 0)": {"ζ = 0": [0, 0, 0, 57, 69, 69, 87, 99, 99, 134, 162, 177, 196, 204, 216, 233, 245, 275, 283, 289, 406, 518, 521, 545], "ζ = 1/4*": [35, 37, 60, 67, 70, 81, 87, 94, 98, 137, 161, 167, 187, 191, 226, 235, 242, 273, 281, 289, 408, 520, 525, 542], "ζ = 1/2*": [59, 60, 67, 70, 76, 88, 90, 102, 113, 142, 156, 171, 176, 185, 217, 232, 255, 266, 274, 287, 411, 524, 533, 535], "ζ = 3/4*": [57, 67, 70, 74, 75, 81, 85, 101, 107, 151, 169, 171, 185, 199, 207, 230, 260, 261, 273, 282, 411, 527, 530, 545], "ζ = 1": [58, 58, 61, 77, 77, 83, 85, 100, 100, 158, 159, 176, 176, 217, 217, 228, 259, 259, 275, 279, 410, 529, 529, 551]}, "(ζ, ζ, 0)": {"ζ = 0": [0, 0, 0, 57, 69, 69, 87, 99, 99, 134, 162, 177, 196, 204, 216, 233, 245, 275, 283, 289, 406, 518, 521, 545], "ζ = 1/8*": [24, 29, 49, 59, 69, 74, 91, 96, 97, 136, 158, 177, 191, 193, 222, 237, 240, 278, 279, 290, 407, 520, 522, 543], "ζ = 1/4*": [44, 53, 63, 68, 75, 85, 87, 90, 108, 141, 144, 170, 189, 190, 225, 230, 245, 269, 283, 290, 409, 524, 524, 538], "ζ = 3/8*": [56, 61, 65, 70, 74, 78, 84, 96, 110, 127, 149, 180, 192, 198, 221, 225, 250, 258, 285, 286, 409, 526, 527, 535], "ζ = 1/2": [57, 60, 67, 69, 74, 79, 84, 86, 114, 119, 154, 188, 195, 205, 217, 224, 252, 252, 282, 286, 409, 524, 528, 536]}, "(0, 0, ζ)": {"ζ = 0": [0, 0, 0, 57, 69, 69, 89, 99, 99, 156, 162, 162, 196, 196, 216, 233, 245, 275, 275, 303, 406, 521, 521, 552], "ζ = 1/4*": [28, 28, 38, 58, 69, 69, 89, 98, 98, 154, 167, 167, 194, 194, 216, 218, 255, 275, 275, 300, 407, 522, 522, 551], "ζ = 1/2*": [47, 47, 60, 67, 70, 70, 88, 97, 97, 152, 179, 179, 190, 193, 193, 221, 266, 271, 271, 292, 409, 525, 525, 550], "ζ = 3/4*": [56, 56, 61, 75, 75, 80, 87, 99, 99, 155, 168, 178, 178, 207, 207, 226, 264, 264, 273, 283, 410, 528, 528, 551], "ζ = 1": [58, 58, 61, 77, 77, 83, 85, 100, 100, 158, 159, 176, 176, 217, 217, 228, 259, 259, 275, 279, 410, 529, 529, 551]}}, "density_of_states": {"bin_width_cm-1": 40, "percent_of_modes": [1, 21, 16, 6, 15, 9, 12, 5, 0, 0, 4, 0, 0, 12]}, "mean_frequency_cm-1": 211, "mean_frequency_by_element_cm-1": {"Sr": 105, "Cu": 90, "Si": 395, "S": 253}, "debye_temperature_of_the_mean_frequency_K": 406, "widest_gap_cm-1": 106, "branch_groups": [{"branches": 20, "range_cm-1": [0, 303], "kinetic_energy_percent": {"S": 49, "Cu": 30, "Sr": 15}}, {"branches": 1, "range_cm-1": [406, 412], "kinetic_energy_percent": {"S": 100}}, {"branches": 3, "range_cm-1": [518, 552], "kinetic_energy_percent": {"Si": 60, "S": 40}}], "zero_point_energy_meV_per_atom": 39.3, "vibrational_free_energy_meV_per_atom": {"50 K": 39, "100 K": 34, "200 K": 16, "298 K": -13, "600 K": -142, "1000 K": -371}, "vibrational_entropy_J_per_K_mol_atoms": {"50 K": 4.3, "100 K": 11.7, "200 K": 23.7, "298 K": 32.1, "600 K": 48.5, "1000 K": 61.0}, "isochoric_heat_capacity_J_per_K_mol_atoms": {"50 K": 7.5, "100 K": 14.1, "200 K": 20.0, "298 K": 22.3, "600 K": 24.2, "1000 K": 24.7}, "isochoric_specific_heat_at_298_K_J_per_g_K": 0.48, "mean_on_site_force_constant_N_per_m": {"Sr": 71, "Cu": 37, "Si": 307, "S": 150}, "rms_displacement_along_one_axis_at_298_K_Å": {"Sr": 0.114, "Cu": 0.144, "Si": 0.088, "S": 0.102}, "rms_displacement_along_one_axis_at_0_K_Å": {"Sr": 0.047, "Cu": 0.058, "Si": 0.047, "S": 0.053}, "rms_displacement_by_axis_at_298_K_Å": {"Sr": {"c": 0.125, "perpendicular to c": 0.107}, "Cu": {"c": 0.16, "perpendicular to c": 0.136}, "Si": {"c": 0.093, "perpendicular to c": 0.085}, "S": {"c": 0.114, "perpendicular to c": 0.096}}}, "structure": {"cell": {"a": 6.21, "c": 8.189}, "sites": [["Sr", "2a", 0, 0, 0], ["Cu", "4d", 0, 0.5, 0.25], ["Si", "2b", 0, 0, 0.5], ["S", "8i", 0.1953, 0.1953, 0.3467]], "relaxed_in": "r²SCAN", "starting_structure": "a calculated one from the Alexandria database"}, "ground_state": {"method": "r²SCAN", "program": "dft", "energy_above_hull_meV_per_atom": 31, "magnetic_order": "none"}, "notes_on_the_results": {"notes": ["For the interpolation, each force constant, apart from the dipoles' part, which is summed by Ewald's method, is shared among its pair's periodic images, with weights that fall as the seventh power of their distance, and the shares are then adjusted to meet Born and Huang's conditions of rotational invariance and zero stress. That leaves the modes at the superlattice's own wavevectors as they were calculated.", "The zone's boundary is listed only where a wave doubles the cell. The softest mode there has 83% of its kinetic energy on Cu and 17% on S, and moves the atoms mostly perpendicular to c. Cu moves furthest.", "The dispersion's lines are in the reciprocal axes of the conventional cell, and run from Γ up to the wave that doubles the primitive cell. A point with * is interpolated, which is least sure for the lowest branches, and can make a real mode imaginary, or an imaginary one real. At ζ = 0 the longitudinal modes have their shift for that direction."]}, "run_times": {"this_property": ["r²SCAN single point, 11 runs (8 atoms, 6×6×6 k-mesh): 13 to 29 s each on 4 vCPUs (AMD EPYC), summing to 4.5 min.", "r²SCAN single point, 24 runs (16 atoms, 108 k-points): 11 to 19 s each on 16 vCPUs (AMD EPYC), summing to 6.1 min.", "r²SCAN DFPT permittivity and Born charges with their ground state (8 atoms, 5×5×5 k-mesh, further k-points of its own for the field's response): 16 s on 16 vCPUs (AMD EPYC).", "phonopy, phonon spectrum and thermal properties from given force constants (8 atoms): 3 s on 4 vCPUs (Intel Xeon).", "phonopy, phonon spectrum and thermal properties from given force constants (8 atoms): 12 s on 1 vCPU (Intel Xeon).", "phonopy, phonon density of states from given force constants (8 atoms): 5 s on 1 vCPU (Intel Xeon).", "phonopy, phonon dispersion from given force constants (8 atoms): 1 s on 1 vCPU (Intel Xeon).", "Together these used 2.0 vCPU-hours."]}}